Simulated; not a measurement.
{"formula": "InV2O6", "space_group": "P-1", "property": "lattice thermal conductivity", "of": {"temperature_K": 300}, "method": {"name": "the phonons' Boltzmann equation with three-phonon, four-phonon and isotope scattering but none by spins, and wave-like tunnelling between branches, on forces from r²SCAN+U", "program": "The DFT code, phono3py 4.13 and FourPhonon 1.3, with our own scripts for the force constants", "known_error": "In our test of r²SCAN near 300 K on 44 crystals that are bonded in three dimensions, it lay typically 13% above single crystals' measured values and 50% above polycrystals', and one in ten was off by a factor of 2. None of those was a metal or a magnet, or held hydrogen."}, "notes": ["Those differ slightly, which adds to the error of any difference between the runs, and can by itself fail a check.", "The crystal is taken as perfectly ordered, and any mixing of its elements on one kind of site, as in a solid solution, would usually lower the conductivity, and greatly if their masses differ widely.", "The conductivity is a mean over directions, for the perfect lattice as it is at 0 K, whether or not that survives to this temperature.", "The force constants were fitted to the forces in 68 randomly displaced supercells, with Born charges found by perturbation theory with PBEsol+U, on the crystal as relaxed in that, with a U of 2.4 eV on V.", "The forces are those of the antiferromagnetic state that was calculated, at 0 K. Heat that the spins carry is left out, and so is their scattering of phonons. That scattering would lower the lattice's part, above all where the spins are disordered. In our test at 300 K, MnF₂, MnO and MnTe, and NiO and Fe₂O₃ with a U, came out at 0.7 to 1.4 times their measured conductivities, but Cr₂O₃ at 3.4 times.", "The strongest bonds set the cubic forces' share, which says little of a loosely held atom.", "The carriers' medians are weighted by the heat that each mode carries, and that of the free path needn't be the product of the other two. These medians follow whichever modes still carry the heat, so more scattering can raise them.", "Branches are counted from the lowest at each wavevector.", "The phonons' mesh has 441 wavevectors, and a listed mode's share of the heat is that of all its equivalent wavevectors together. The modes nearest Γ also stand for the longer waves that the mesh misses, so their shares, and those of the lowest frequencies, depend on the mesh.", "Tunnelling between branches is in the conductivity, and is left out of the shares of the heat and of the medians.", "The grains' walls are taken to scatter every phonon. The values by axis within one grain have the bulk crystal's tunnelling.", "An element's sites are numbered in the order in which the structure lists them.", "The heat capacity and the diffusivity too are the vibrations' alone.", "Wavevectors q are in the reciprocal axes of the conventional cell.", "The remaining notes are on the crystal's structure and ground state.", "r²SCAN+U can choose the wrong magnetic order, or give one to a crystal that really has none.", "A U can give moments to a compound with one d electron that really has none, as it does the metal SrVO₃, and VO₂, whose ions really pair.", "With a U, an order of the d orbitals can distort a crystal far more than it really does."], "structure": {"cell": {"a": 5.045, "b": 6.643, "c": 7.137, "alpha": 105.61, "beta": 110.63, "gamma": 99.75}, "sites": [["In", "1a", 0, 0, 0], ["In", "1b", 0, 0, 0.5], ["V", "2i", 0.2652, 0.6351, 0.2247], ["V", "2i", 0.2727, 0.6261, 0.7238], ["O", "2i", 0.1616, 0.5759, 0.426], ["O", "2i", 0.1704, 0.5758, 0.9441], ["O", "2i", 0.1771, 0.8845, 0.7637], ["O", "2i", 0.2101, 0.89, 0.275], ["O", "2i", 0.3481, 0.2989, 0.1612], ["O", "2i", 0.3545, 0.3047, 0.6649]], "relaxed_in": "r²SCAN+U (U = 1 eV on V)", "starting_structure": "a calculated one from the Alexandria database"}, "values": {"conductivity_W_per_m_K": 4.7, "conductivity_by_axis_W_per_m_K": {"a": 4.9, "b": 3.9, "c": 5.8}, "principal_conductivities_W_per_m_K": [3.7, 4.7, 5.8], "isotopically_pure_conductivity_W_per_m_K": 4.7, "conductivity_in_100_nm_grains_W_per_m_K": 3.4, "conductivity_by_axis_within_one_100_nm_grain_W_per_m_K": {"a": 3.3, "b": 2.9, "c": 4.5}, "frequency_below_which_heat_is_carried_in_100_nm_grains_cm-1": {"50%": 82, "90%": 327}, "percent_of_heat_by_the_lowest_three_branches_in_100_nm_grains": 56, "lattice_thermal_diffusivity_mm2_per_s": 1.8, "isochoric_heat_capacity_MJ_per_m3_K": 2.68, "heat_carriers": {"median_free_path_nm": 29, "median_speed_km_per_s": 3.2, "median_lifetime_ps": 8.1, "percent_of_heat_capacity_that_carries_half_the_heat": 0.59}, "frequency_below_which_heat_is_carried_cm-1": {"50%": 61, "90%": 260}, "percent_of_heat_by_frequency_cm-1": {"0 to 50": 33, "50 to 100": 37, "100 to 150": 10, "150 to 200": 6, "200 to 250": 4, "250 to 300": 2, "300 to 350": 2, "350 to 400": 1, "400 to 450": 1, "over 450": 4}, "percent_of_heat_by_branch": {"1": 29, "2": 24, "3": 16, "4": 3, "5": 4, "6": 2, "7 to 54": 22}, "modes_that_carry_the_most_heat": [{"branch": 1, "at": "q = (1/9, 0, 0)", "equivalent_wavevectors": 2, "frequency_cm-1": 28, "speed_km_per_s": 3.2, "lifetime_ps": 120, "percent_of_heat": 5.1}, {"branch": 3, "at": "q = (0, 0, 1/7)", "equivalent_wavevectors": 2, "frequency_cm-1": 56, "speed_km_per_s": 6.8, "lifetime_ps": 17, "percent_of_heat": 3.0}, {"branch": 2, "at": "q = (1/9, 0, 0)", "equivalent_wavevectors": 2, "frequency_cm-1": 35, "speed_km_per_s": 4.2, "lifetime_ps": 29, "percent_of_heat": 2.1}, {"branch": 3, "at": "q = (1/9, 0, −1/7)", "equivalent_wavevectors": 2, "frequency_cm-1": 59, "speed_km_per_s": 6.2, "lifetime_ps": 13, "percent_of_heat": 2.0}, {"branch": 3, "at": "q = (1/9, 0, 0)", "equivalent_wavevectors": 2, "frequency_cm-1": 51, "speed_km_per_s": 5.8, "lifetime_ps": 14, "percent_of_heat": 1.9}, {"branch": 2, "at": "q = (1/9, 0, −1/7)", "equivalent_wavevectors": 2, "frequency_cm-1": 35, "speed_km_per_s": 4.0, "lifetime_ps": 26, "percent_of_heat": 1.8}, {"branch": 3, "at": "q = (0, 1/7, 0)", "equivalent_wavevectors": 2, "frequency_cm-1": 46, "speed_km_per_s": 5.8, "lifetime_ps": 13, "percent_of_heat": 1.7}, {"branch": 1, "at": "q = (0, 1/7, 0)", "equivalent_wavevectors": 2, "frequency_cm-1": 27, "speed_km_per_s": 3.5, "lifetime_ps": 34, "percent_of_heat": 1.7}], "heat_capacity_weighted_anharmonic_linewidth_percent_of_frequency": 2.9, "cubic_forces_at_classical_thermal_displacements_percent_of_harmonic": 15, "four_phonon_percent_of_heat_carrying_phonons_scattering": 6, "tunnelling_percent_of_conductivity": 13}, "ground_state": {"method": "r²SCAN+U", "program": "dft", "energy_above_hull_meV_per_atom": 34, "magnetic_order": "antiferromagnetic", "kind_of_order_is_decided_in_this_method": false}, "notes_on_the_results": {"notes": ["The direction of the lowest principal value lies 1° from the normal to a and c.", "The conductivity would be 5% higher without four-phonon scattering, and unchanged in the relaxation-time approximation.", "Our own correction for the longest sound waves, which phono3py's mesh samples poorly, gives 15% of the conductivity.", "Tunnelling isn't calculated again for the mean values without four-phonon scattering, with one isotope of each element and in grains, but is held at 0.61 W/(m K).", "By the fitted force constants, the lowest optical mode at Γ is 93 cm⁻¹, with 86% of its kinetic energy on In (44% on In2 and 42% on In1) and 12% on O; and the lowest mode of the waves that double the cell, at q = (1/2, 1/2, 0), is 67 cm⁻¹, with 72% of its kinetic energy on In (36% on In2 and 36% on In1) and 23% on V (14% on V1).", "A separate calculation of its harmonic spectrum, by frozen waves, found no imaginary mode at its own wavevectors.", "The remaining notes are on the crystal's structure and ground state.", "The crystal's relaxation began in space group C2/m with 9 atoms in the primitive cell, and didn't keep that symmetry.", "Against the structure on which the magnetic orders were first compared, the lowest one's relaxation shifts atoms by up to 0.09 Å."]}, "run_times": {"this_property": ["Drawing of randomly displaced supercells: 5 s on 4 vCPUs (Intel Xeon).", "r²SCAN+U single point, 73 runs (spin-polarised): from 91 s (108 atoms, 2×2×2 k-mesh) to 29 min (180 atoms, 8 k-points) on 16 vCPUs (AMD EPYC), summing to 4.5 h.", "r²SCAN+U single point (108 atoms, 12 k-points, spin-polarised): 20 min on 16 vCPUs (AMD EPYC).", "PBEsol+U single point, 4 runs (36 atoms, spin-polarised): from 12 s (24 k-points) to 33 s (128 k-points) on 16 vCPUs (AMD EPYC), summing to 92 s.", "PBEsol+U search for the lowest filling of the orbitals (36 atoms, 6 k-points, spin-polarised, light settings): 3.5 min on 4 vCPUs (AMD EPYC).", "PBEsol+U relaxation (36 atoms, 48 k-points, spin-polarised, 9 steps): 50 s on 16 vCPUs (AMD EPYC).", "PBEsol+U single point with band energies, 3 runs (36 atoms, 120 k-points, spin-polarised): from 38 s (bands at 30 k-points) to 81 s (bands at 175 k-points) on 16 vCPUs (AMD EPYC), summing to 2.9 min.", "PBEsol+U DFPT permittivity and Born charges with their ground state (36 atoms, 60 k-points, 144-point k-mesh for the field's response in a reduced basis, spin-polarised): 13 min on 32 vCPUs (AMD EPYC).", "phono3py and FourPhonon, phonon Boltzmann transport with three-phonon scattering and randomly sampled four-phonon processes, after a fit of force constants to given forces (18 atoms, 441 three-phonon q-points): 15 min on 16 vCPUs (Intel Xeon).", "Together these used 91 vCPU-hours."]}}